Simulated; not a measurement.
{"formula": "CdSnSb2", "space_group": "I-42d", "property": "orbital make-up of the electronic states", "method": {"name": "r²SCAN+rVV10, with Löwdin's projections of the states", "program": "our DFT code", "known_error": "In our tests on 61 crystals, our DFT code and VASP agreed within 0.05 eV on a centre and 1 point on a share nine times in ten, but another choice of orbitals often changes a share by 10 to 60% of itself, and typically moves a centre by 0.1 eV, or by 0.3 for an early metal's d and 0.7 for a metal's p."}, "notes": ["Our DFT code projects the states on free atoms' orbitals, made orthogonal by Löwdin's method, and our own script averages over energy, so counts and shares are approximate.", "A shell's centre is the mean energy of the middle 80% of its filled states, over all its element's atoms, and its marks are the means around their 10% and 90% points. Its count includes its share of the bonds, so a formally empty shell has one too.", "In our tests against measurement (in arXiv:1505.05245 and arXiv:2007.11150), r²SCAN put the d states of Zn and Cd 1.6 to 3.2 eV too high.", "Energies are from the Fermi level, and states are counted down to −17 eV. A shell may have gaps between its marks, so its centre is a mean and needn't be a level. Weight in a distant band can pull a mark far out, and the centre too.", "Densities of states are of both spins, and are converged to about 5%, except beside narrow peaks and in dips. Those at the Fermi level are averaged over about 0.1 eV, so beside a steep edge they take in its tail.", "The rest of the states lies in shells that aren't named, such as most elements' outer s, or in no orbital, as between the atoms. Most metals' empty p shells aren't projected on, so their neighbours' counts and shares take in part of that weight.", "These states are calculated without spin–orbit coupling, which would split Sb 5p and Sn 5p."], "caution": "The crystal's structure or ground state is in some doubt; see the notes after the results.", "values": {"filled_shells": {"Cd 4d": {"electrons_per_atom": 10.0, "centre_eV": -8.91, "lower_mark_eV": -9.4, "upper_mark_eV": -8.6}, "Sn 5s": {"electrons_per_atom": 1.4, "centre_eV": -8.11, "lower_mark_eV": -11.0, "upper_mark_eV": -5.3}, "Sn 5p": {"electrons_per_atom": 2.4, "centre_eV": null, "lower_mark_eV": null, "upper_mark_eV": -1.6}, "Sb 5s": {"electrons_per_atom": 1.7, "centre_eV": -9.44, "lower_mark_eV": -11.0, "upper_mark_eV": -4.9}, "Sb 5p": {"electrons_per_atom": 3.8, "centre_eV": -2.56, "lower_mark_eV": -6.0, "upper_mark_eV": -0.9}}, "states_at_the_fermi_level_per_eV_per_atom": 0.001, "mean_states_per_eV_per_atom_in_ranges_from_the_fermi_level": {"−1.5 to 0 eV": 0.4, "−0.3 to 0 eV": 0.046, "0 to 0.3 eV": 0.0, "0 to 1.5 eV": 0.28}, "shares_at_the_fermi_level_percent": {"Sb 5p": 83, "Sn 5p": 5, "Sb 5s": 3, "Cd 4d": 2, "Sn 5s": 2, "the rest": 6}, "states_at_the_fermi_level_per_eV_per_atom_of_its_element": {"Cd 4d": 0.0, "Sn 5s": 0.0, "Sn 5p": 0.0, "Sb 5s": 0.0, "Sb 5p": 0.002}}, "structure": {"cell": {"a": 6.531, "c": 12.904}, "sites": [["Cd", "4a", 0, 0, 0], ["Sn", "4b", 0, 0, 0.5], ["Sb", "8d", 0.2481, 0.25, 0.125]], "relaxed_in": "r²SCAN+rVV10", "starting_structure": "a calculated one from the Materials Project"}, "ground_state": {"method": "r²SCAN+rVV10", "program": "our DFT code", "energy_above_hull_meV_per_atom": 0, "magnetic_order": "none"}, "notes_on_the_results": {"notes": ["Part of Sn 5p lies far down, among the s bands, which pull its lower mark down to −9.7 eV, and can pull its centre too, which comes out at −3.87 eV, so neither is given as a value.", "Within 1.5 eV of the Fermi level the density of states, per eV and atom and averaged over about 0.1 eV, is highest (0.77) at +1.30 eV. Unaveraged, it is under 0.002, as in a gap or a very light band, from about −0.07 to +0.42 eV.", "The remaining notes are on the crystal's structure and ground state.", "The ground state's bands, in r²SCAN+rVV10, touch or overlap only slightly, and that functional can close a real gap."]}, "run_times": {"this_property": ["Our DFT code, r²SCAN+rVV10 single point with density of states (8 atoms, 6×6×6 k-mesh, 11×11×11 k-mesh for the density of states): 27 s on 16 vCPUs (AMD EPYC)."]}}